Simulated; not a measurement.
{"formula": "Mn2VO3(PO4)", "space_group": "Cm", "property": "lattice thermal conductivity", "of": {"temperature_K": 300}, "method": {"name": "the phonons' Boltzmann equation with three-phonon, four-phonon and isotope scattering but none by spins, and wave-like tunnelling between branches, on forces from r²SCAN+U", "program": "The DFT code, phono3py 4.13 and FourPhonon 1.3, with our own scripts for the force constants", "known_error": "In our test of r²SCAN near 300 K on 44 crystals that are bonded in three dimensions, it lay typically 13% above single crystals' measured values and 50% above polycrystals', and one in ten was off by a factor of 2. None of those was a metal or a magnet, or held hydrogen."}, "notes": ["The crystal is taken as perfectly ordered, and any mixing of its elements on one kind of site, as in a solid solution, would usually lower the conductivity, and greatly if their masses differ widely.", "The conductivity is a mean over directions, for the perfect lattice as it is at 0 K, whether or not that survives to this temperature.", "The force constants were fitted to the forces in 142 randomly displaced supercells, with Born charges found by perturbation theory with PBEsol+U, on the crystal as relaxed in that, with a U of 3.9 eV on Mn and 2.4 eV on V.", "The forces are those of the ferromagnetic state that was calculated, at 0 K. Heat that the spins carry is left out, and so is their scattering of phonons. That scattering would lower the lattice's part, above all where the spins are disordered. In our test at 300 K, MnF₂, MnO and MnTe, and NiO and Fe₂O₃ with a U, came out at 0.7 to 1.4 times their measured conductivities, but Cr₂O₃ at 3.4 times.", "The strongest bonds set the cubic forces' share, which says little of a loosely held atom.", "The carriers' medians are weighted by the heat that each mode carries, and that of the free path needn't be the product of the other two. These medians follow whichever modes still carry the heat, so more scattering can raise them.", "Branches are counted from the lowest at each wavevector.", "The phonons' mesh has 770 wavevectors, and a listed mode's share of the heat is that of all its equivalent wavevectors together. The modes nearest Γ also stand for the longer waves that the mesh misses, so their shares, and those of the lowest frequencies, depend on the mesh. The four-phonon rates are sampled at random, so the lifetime and share of a mode that is scattered mostly that way can be far off.", "Tunnelling between branches is in the conductivity, and is left out of the shares of the heat and of the medians.", "An element's sites are numbered in the order in which the structure lists them.", "The heat capacity and the diffusivity too are the vibrations' alone.", "Wavevectors q are in the reciprocal axes of the conventional cell.", "The remaining notes are on the crystal's structure and ground state.", "In our tests on oxides of divalent Mn or Ni, the gap in r²SCAN with a U was mostly too narrow, by up to 1.8 eV.", "r²SCAN+U can choose the wrong magnetic order, or give one to a crystal that really has none."], "values": {"conductivity_W_per_m_K": 2.7, "conductivity_by_axis_W_per_m_K": {"a": 2.2, "b": 2.6, "c": 3.0}, "principal_conductivities_W_per_m_K": [2.2, 2.6, 3.1], "isotopically_pure_conductivity_W_per_m_K": 2.7, "conductivity_in_100_nm_grains_W_per_m_K": 2.2, "conductivity_by_axis_within_one_100_nm_grain_W_per_m_K": {"a": 2.0, "b": 2.1, "c": 2.4}, "frequency_below_which_heat_is_carried_in_100_nm_grains_cm-1": {"50%": 75, "90%": 237}, "percent_of_heat_by_the_lowest_three_branches_in_100_nm_grains": 72, "lattice_thermal_diffusivity_mm2_per_s": 1.1, "isochoric_heat_capacity_MJ_per_m3_K": 2.45, "heat_carriers": {"median_free_path_nm": 13, "median_speed_km_per_s": 3.1, "median_lifetime_ps": 3.6, "percent_of_heat_capacity_that_carries_half_the_heat": 0.85}, "frequency_below_which_heat_is_carried_cm-1": {"50%": 70, "90%": 203}, "percent_of_heat_by_frequency_cm-1": {"0 to 50": 35, "50 to 100": 37, "100 to 150": 11, "150 to 200": 6, "200 to 250": 3, "250 to 300": 3, "over 300": 5}, "percent_of_heat_by_branch": {"1": 22, "2": 28, "3": 26, "4": 3, "5": 2, "6": 2, "7 to 33": 17}, "modes_that_carry_the_most_heat": [{"branch": 3, "at": "q = (0, 0, 1/11)", "equivalent_wavevectors": 2, "frequency_cm-1": 44, "speed_km_per_s": 6.5, "lifetime_ps": 23, "percent_of_heat": 5.4}, {"branch": 3, "at": "q = (0, 1/5, 0)", "equivalent_wavevectors": 2, "frequency_cm-1": 48, "speed_km_per_s": 6.0, "lifetime_ps": 14, "percent_of_heat": 3.7}, {"branch": 3, "at": "q = (0, 1/5, 1/11)", "equivalent_wavevectors": 4, "frequency_cm-1": 70, "speed_km_per_s": 6.4, "lifetime_ps": 5.5, "percent_of_heat": 2.6}, {"branch": 1, "at": "q = (0, 1/5, 1/11)", "equivalent_wavevectors": 4, "frequency_cm-1": 28, "speed_km_per_s": 3.0, "lifetime_ps": 24, "percent_of_heat": 2.6}, {"branch": 3, "at": "q = (1/7, 1/5, −1/11)", "equivalent_wavevectors": 4, "frequency_cm-1": 71, "speed_km_per_s": 5.9, "lifetime_ps": 4.8, "percent_of_heat": 1.9}, {"branch": 2, "at": "q = (0, 1/5, 0)", "equivalent_wavevectors": 2, "frequency_cm-1": 32, "speed_km_per_s": 4.2, "lifetime_ps": 14, "percent_of_heat": 1.8}, {"branch": 2, "at": "q = (0, 0, 1/11)", "equivalent_wavevectors": 2, "frequency_cm-1": 26, "speed_km_per_s": 4.0, "lifetime_ps": 20, "percent_of_heat": 1.8}, {"branch": 3, "at": "q = (1/7, 0, 0)", "equivalent_wavevectors": 2, "frequency_cm-1": 44, "speed_km_per_s": 6.0, "lifetime_ps": 7.3, "percent_of_heat": 1.8}], "heat_capacity_weighted_anharmonic_linewidth_percent_of_frequency": 3.9, "cubic_forces_at_classical_thermal_displacements_percent_of_harmonic": 14, "four_phonon_percent_of_heat_carrying_phonons_scattering": 19, "tunnelling_percent_of_conductivity": 15}, "structure": {"cell": {"a": 6.581, "b": 8.641, "c": 4.781, "beta": 102.82}, "sites": [["Mn", "4b", 0, 0.1919, 0], ["V", "2a", 0.2712, 0, 0.5934], ["P", "2a", 0.7306, 0, 0.4071], ["O", "2a", 0.1245, 0, 0.2522], ["O", "2a", 0.5298, 0, 0.5276], ["O", "2a", 0.9106, 0, 0.6767], ["O", "4b", 0.2325, 0.3537, 0.2259], ["O", "4b", 0.2649, 0.1647, 0.7868]], "relaxed_in": "r²SCAN+U (U = 1.7 eV on Mn and 1 eV on V)", "starting_structure": "a calculated one from the Materials Project"}, "ground_state": {"method": "r²SCAN+U", "program": "dft", "energy_above_hull_meV_per_atom": 0, "magnetic_order": "ferromagnetic"}, "notes_on_the_results": {"notes": ["The direction of the lowest principal value lies 5° from a.", "The conductivity would be 23% higher without four-phonon scattering, and unchanged in the relaxation-time approximation.", "Our own correction for the longest sound waves, which phono3py's mesh samples poorly, gives 12% of the conductivity.", "The grains' walls are taken to scatter every phonon. The conductivity in grains includes 0.41 W/(m K) of tunnelling, which was calculated again with the walls' scattering added to the modes' widths. The values by axis within one grain include tunnelling.", "Tunnelling isn't calculated again for the mean values without four-phonon scattering and with one isotope of each element, but is held at 0.41 W/(m K).", "By the fitted force constants, the lowest optical mode at Γ is 115 cm⁻¹, with 69% of its kinetic energy on O (43% on O2 and 13% on O4) and 28% on Mn; and the lowest mode of the waves that double the cell, at q = (1/2, 1/2, 0), is 70 cm⁻¹, with 36% of its kinetic energy on O (12% on O3), 30% on Mn and 25% on V. A mode can be low because its atoms are heavy, so these shares needn't show which atom is held most loosely.", "A separate calculation of its harmonic spectrum, by frozen waves, found no imaginary mode at its own wavevectors."]}, "run_times": {"this_property": ["Drawing of randomly displaced supercells: 2 s on 4 vCPUs (Intel Xeon).", "r²SCAN+U single point, 146 runs (spin-polarised): from 8 s (33 atoms, 18 k-points) to 54 s (55 atoms, 36 k-points) on 16 vCPUs, summing to 44 min.", "PBEsol+U single point, 2 runs (11 atoms, spin-polarised): 13 s (80 k-points) and 28 s (288 k-points) on 4 vCPUs (AMD EPYC).", "PBEsol+U relaxation (11 atoms, 80 k-points, spin-polarised, 7 steps): 33 s on 4 vCPUs (AMD EPYC).", "PBEsol+U single point with band energies, 2 runs (11 atoms, 288 k-points, spin-polarised): 18 s (bands at 146 k-points) and 18 s (bands at 31 k-points) on 16 vCPUs (AMD EPYC).", "PBEsol+U single point with band energies (11 atoms, 288 k-points, bands at 10 k-points, spin-polarised): 28 s on 4 vCPUs (AMD EPYC).", "PBEsol+U DFPT permittivity and Born charges with their ground state (11 atoms, 120 k-points, further k-points of its own for the field's response, spin-polarised): 34 s on 16 vCPUs (AMD EPYC).", "phono3py and FourPhonon, phonon Boltzmann transport with three-phonon scattering and randomly sampled four-phonon processes, after a fit of force constants to given forces (11 atoms, 770 three-phonon q-points): 7.4 min on 16 vCPUs (AMD EPYC).", "Together these used 14 vCPU-hours."]}}